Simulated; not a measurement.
{"formula": "Y2ZrInN", "space_group": "P4/mmm", "property": "optical response and colour of a metal", "method": {"name": "r²SCAN", "program": "dft", "known_error": "In our tests on 21 metals, its reflectance near 633 nm missed the measured one by 4 percentage points in the median, but by 19 to 28 in copper, TiN and AuAl₂, and in an earlier test by 38 in VN."}, "notes": ["The spectrum is that of independent particles, without local fields or spin–orbit coupling. The free electrons' damping isn't calculated, but taken as 0.1 eV. The transitions between bands are smeared by 0.1 eV, and their lifetimes, which would smooth peaks and dips, are left out.", "A reflectance is a flat surface's at normal incidence, and the colour is that of its mirror reflection in daylight. They and ε are means over polarisations. The film is free-standing and has that mean ε, and the sunlight is AM1.5G. The sphere is far smaller than the wavelength, and a value for a range is a mean over photon energy.", "These are the figures of the magnetic order that is given, and can change much with that order. The plasma energy and colour can be far off if the moments are false.", "The lowest plasmon is taken as the first energy at which ε₁ rises through zero with an ε₂ under 2, or under 5 if that zero is sharp. The strongest peak of energy loss can lie far higher. Over 8 eV ε₁ often grazes zero, so the plasmon can be many eV wide, and another zero could have counted. Its energy hasn't been tested against measurement.", "The remaining notes are on the crystal's structure and ground state.", "r²SCAN can give a metal moments that are too large, or that the real one lacks, and can choose the wrong order."], "structure": {"cell": {"a": 4.839, "c": 4.474}, "sites": [["Y", "2e", 0, 0.5, 0.5], ["Zr", "1a", 0, 0, 0], ["In", "1c", 0.5, 0.5, 0], ["N", "1b", 0, 0, 0.5]], "relaxed_in": "r²SCAN", "starting_structure": "a calculated one from the Alexandria database"}, "values": {"unscreened_plasma_energy_of_free_electrons_eV": 3.2, "polarisation_of_plasmon_and_onset": "none, as they are those of the mean ε", "lowest_plasmon_eV": 8.6, "interband_onset_eV": null, "reflectance_percent": {"450 nm": 53, "550 nm": 52, "633 nm": 51, "650 nm": 51}, "permittivity_at_633_nm": {"ε1": 7.0, "ε2": 21}, "interband_ε2": {"0.5 eV": 14, "0.75 eV": 15, "1 eV": 12, "1.25 eV": 16, "1.5 eV": 19, "2 eV": 21, "3 eV": 12, "5 eV": 7.5}, "colour_CIELAB": {"L*": 77, "a*": -2, "b*": -1, "C*": 2}, "sunlight_absorbed_by_an_opaque_piece_percent": 50, "daylight_through_a_10_nm_film_percent": 21, "width_of_hyperbolic_range_eV": 0.0, "absorption_of_a_small_sphere_in_water_um2_per_um3": {"400 to 700 nm": 15, "700 to 1350 nm": 4.4}, "mean_interband_ε2_from_800_to_2500_nm": 15}, "ground_state": {"method": "r²SCAN", "program": "dft", "energy_above_hull_meV_per_atom": 65, "magnetic_order": "antiferromagnetic"}, "notes_on_the_results": {"notes": ["The free electrons' plasma energy is 3.20 eV (3.2 across c and 3.3 along c). The mean ε₁ first rises through zero at 0.67 eV, but with an ε₂ of 18 that is too damped to count as a plasmon. The lowest zero that is sharp, or has little loss, is the plasmon at 8.60 eV.", "Up to 8 eV, the mean ε₂ of the transitions between bands has local peaks of 23 at 2.4 eV and 6.3 at 6.0 eV. It is already over 1 at 0.3 eV, the lowest energy that is looked at, so no onset is given. A clear window, in which it stays under 1 just above the plasmon, is looked for only where the plasmon lies under 5 eV.", "At 633 nm, depending on the polarisation, it reflects 50% across c and 53% along c, a contrast of 3 points.", "The absorption of a small sphere of it in water has no strong, clear peak between 0.5 and 5 eV, but rises to 64 μm² per μm³ by 5 eV. The sphere's plasmon needs ε₁ near −3.5 and a small ε₂.", "From 3.79 eV to 5.66 eV, ε₁ is negative for one polarisation and positive for another, and that is the widest of several such stretches. But to count as hyperbolic it has to be larger in size than ε₂ in both, and no such range is 0.05 eV wide. Within that stretch it comes nearest at 4.52 eV, where ε is −1.5 + 7.4i across c and 2.3 + 7.1i along c."]}, "run_times": {"this_property": ["r²SCAN single point with independent-particle optics (10 atoms, 400 k-points, 200-point k-mesh for the optics, 144 bands, k·p interpolation between the k-points, spin-polarised): 2.0 min on 4 vCPUs (AMD EPYC)."]}}